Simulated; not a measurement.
{"material": "amorphous SiO₂ on GaN", "family": "amorphous insulators on GaN and silicon carbide", "design": {"channel": "GaN", "host": "Si", "guest": null, "share": 0.1, "nitrogen": 0}, "what": "one cell of amorphous SiO₂", "formula": "O78Si39", "method": "Quenched from the melt with the learned potential PET-MAD, which also gave the vibrations, and relaxed with its cell in r²SCAN (our DFT code). The gap with vibrations is from one snapshot, so its difference from the gap at rest is noisy. A gap is at Γ. It passes over one filled level for every 20 anions, and up to as many empty ones that are spread over fewer than ten atoms. The optical permittivity is from r²SCAN in VASP.", "check_against_measurements": {"summary": "Barriers for holes were compared with 18 photoemission values from three groups, mostly of simple oxides on GaN. A change of insulator within one group's values was 0.63 eV off, against 1.03 eV for predicting no change, but among the metal oxides alone it was hardly better than predicting no change. Barriers for electrons failed the same check (1.6 eV off, no better than no change), and oxynitrides, the interface's own dipole and the other properties are unchecked.", "properties": {"barrier for holes": {"bar": "missed, with an error in a change of 0.63 eV, where 0.5 was allowed and predicting no change gives 1.03", "least_change_taken_as_resolved": "0.65 eV"}}, "failed": {"barrier for electrons": "an error in a change of 1.63 eV, against a bar of 0.50 and 1.60 for predicting no change"}}, "caveats": ["The hybrid's gaps of these glasses can miss those of real films by about 2 eV either way. Silica's is 9.9 eV against a measured 8.9 (Afanas'ev and Stesmans, 2000), and MgO's barriers on GaN are 2.3 eV for holes and 0.1 for electrons, against a measured 1.2 and 2.8 (Supardan and colleagues, 2019)."], "caution": "Some of these results are doubtful; see the notes after them.", "quench_ps": 13.8, "partly_crystallised": false, "density_g_cm3": 2.198, "optical_permittivity_zz": 2.11, "gap_ev": {"r2scan": 6.263, "hse06": 7.37, "dielectric_dependent_pbe0": 10.507, "dielectric_dependent_pbe0_with_vibrations": 10.189}, "cations": {"Si": {"anions_around": 4.0, "median_bond_angstrom": 1.619}}, "largest_force_left_ev_angstrom": 0.01, "structure_from_learned_potential": {"lattice_angstrom": [[12.048, 0.0, 0.0], [0.0, 12.048, 0.0], [0.0, 0.0, 12.048]], "sites_fractional": [["O", 0.6563, 0.1394, 0.8166], ["O", 0.4265, 0.3674, 0.5692], ["O", 0.4248, 0.9034, 0.141], ["O", 0.7976, 0.6048, 0.0759], ["O", 0.7134, 0.3676, 0.4947], ["O", 0.553, 0.2945, 0.29], ["O", 0.9051, 0.798, 0.7489], ["Si", 0.9834, 0.4654, 0.6733], ["O", 0.7164, 0.4266, 0.2916], ["O", 0.9903, 0.9297, 0.4077], ["O", 0.4999, 0.3101, 0.7733], ["O", 0.5539, 0.7667, 0.4594], ["O", 0.7332, 0.5013, 0.8129], ["O", 0.7477, 0.9144, 0.825], ["Si", 0.1331, 0.6373, 0.7571], ["O", 0.3725, 0.7172, 0.754], ["Si", 0.7784, 0.7866, 0.786], ["Si", 0.0266, 0.8537, 0.736], ["O", 0.9628, 0.5611, 0.2017], ["O", 0.0419, 0.9747, 0.791], ["O", 0.0032, 0.2162, 0.0664], ["Si", 0.1456, 0.3149, 0.3571], ["O", 0.4224, 0.9156, 0.3615], ["Si", 0.7717, 0.3069, 0.0495], ["Si", 0.4044, 0.9841, 0.2456], ["O", 0.649, 0.3364, 0.0949], ["Si", 0.457, 0.5901, 0.2138], ["O", 0.0454, 0.161, 0.6563], ["O", 0.4271, 0.7894, 0.9544], ["Si", 0.9186, 0.1252, 0.1126], ["Si", 0.1073, 0.4936, 0.9625], ["Si", 0.2351, 0.6176, 0.1527], ["O", 0.0387, 0.8735, 0.6038], ["O", 0.8631, 0.0922, 0.7635], ["O", 0.5446, 0.4949, 0.1945], ["O", 0.1601, 0.2211, 0.2627], ["Si", 0.8841, 0.8856, 0.0908], ["O", 0.0817, 0.3814, 0.6356], ["O", 0.7795, 0.3151, 0.9156], ["O", 0.3766, 0.4966, 0.7327], ["Si", 0.7472, 0.0222, 0.4744], ["O", 0.5885, 0.2161, 0.6109], ["Si", 0.7941, 0.3813, 0.7998], ["O", 0.0182, 0.5871, 0.7151], ["O", 0.856, 0.3946, 0.1053], ["Si", 0.5157, 0.8965, 0.4579], ["O", 0.2174, 0.6201, 0.654], ["O", 0.9604, 0.0912, 0.2364], ["O", 0.71, 0.6996, 0.7023], ["Si", 0.472, 0.7558, 0.8341], ["Si", 0.058, 0.5498, 0.2945], ["Si", 0.6155, 0.3855, 0.2146], ["Si", 0.8079, 0.7246, 0.0196], ["O", 0.017, 0.5903, 0.4139], ["O", 0.1658, 0.561, 0.8624], ["O", 0.4163, 0.6268, 0.5562], ["O", 0.5791, 0.5011, 0.6762], ["Si", 0.3376, 0.2926, 0.5012], ["O", 0.9242, 0.4026, 0.7758], ["O", 0.1168, 0.7676, 0.7852], ["Si", 0.1112, 0.2577, 0.5881], ["Si", 0.2515, 0.1699, 0.1791], ["O", 0.7989, 0.1842, 0.0979], ["O", 0.284, 0.0439, 0.2208], ["O", 0.7945, 0.574, 0.4154], ["O", 0.8268, 0.9379, 0.5473], ["Si", 0.9383, 0.8662, 0.5156], ["Si", 0.71, 0.2615, 0.5752], ["O", 0.2104, 0.1777, 0.0495], ["O", 0.9762, 0.5207, 0.98], ["O", 0.0742, 0.2584, 0.4578], ["O", 0.128, 0.3607, 0.9533], ["O", 0.6228, 0.9771, 0.4484], ["Si", 0.7379, 0.0385, 0.7701], ["O", 0.4675, 0.0833, 0.7343], ["Si", 0.5014, 0.6422, 0.4535], ["O", 0.9006, 0.5048, 0.575], ["Si", 0.5235, 0.9671, 0.6898], ["O", 0.0868, 0.4192, 0.3001], ["O", 0.4347, 0.6324, 0.3386], ["Si", 0.4052, 0.7834, 0.0856], ["O", 0.2791, 0.7378, 0.1094], ["O", 0.7639, 0.7127, 0.8962], ["O", 0.7999, 0.019, 0.3505], ["O", 0.5562, 0.6495, 0.8394], ["O", 0.3621, 0.2449, 0.2006], ["Si", 0.6464, 0.5889, 0.7579], ["O", 0.7642, 0.1502, 0.52], ["O", 0.4923, 0.6961, 0.1391], ["Si", 0.001, 0.1012, 0.77], ["O", 0.8998, 0.7371, 0.5097], ["Si", 0.3494, 0.6143, 0.6712], ["O", 0.7562, 0.8348, 0.0819], ["O", 0.1632, 0.5436, 0.0708], ["O", 0.9353, 0.7802, 0.0209], ["O", 0.2612, 0.3612, 0.4126], ["O", 0.9095, 0.0084, 0.0423], ["O", 0.5231, 0.8686, 0.7808], ["Si", 0.4529, 0.2083, 0.2942], ["Si", 0.4731, 0.4147, 0.6878], ["Si", 0.9042, 0.6054, 0.4831], ["Si", 0.9004, 0.519, 0.0923], ["O", 0.9199, 0.8814, 0.2187], ["Si", 0.7035, 0.4763, 0.4157], ["O", 0.4621, 0.9259, 0.5786], ["O", 0.4035, 0.2046, 0.4213], ["O", 0.5903, 0.5418, 0.4476], ["O", 0.4934, 0.0852, 0.2572], ["O", 0.6554, 0.9998, 0.6652], ["O", 0.3411, 0.5394, 0.1733], ["Si", 0.9204, 0.9828, 0.3063], ["Si", 0.1047, 0.2313, 0.9814], ["O", 0.1613, 0.63, 0.2637], ["O", 0.2469, 0.2389, 0.5885], ["Si", 0.5528, 0.189, 0.7389], ["O", 0.0619, 0.1701, 0.869], ["O", 0.7586, 0.3064, 0.6934]]}, "structure_after_r2scan": {"lattice_angstrom": [[12.598, -0.181, 0.065], [-0.181, 11.611, 0.098], [0.065, 0.098, 12.105]], "sites_fractional": [["O", 0.6587, 0.1403, 0.8128], ["O", 0.4196, 0.3618, 0.5717], ["O", 0.4296, 0.9179, 0.1357], ["O", 0.8069, 0.6004, 0.0792], ["O", 0.7202, 0.3668, 0.4826], ["O", 0.5356, 0.3131, 0.2878], ["O", 0.9026, 0.7815, 0.7552], ["Si", 0.9833, 0.4653, 0.6671], ["O", 0.6962, 0.4482, 0.2817], ["O", 0.9836, 0.9364, 0.4112], ["O", 0.4962, 0.3021, 0.7735], ["O", 0.5513, 0.7632, 0.4392], ["O", 0.7269, 0.4953, 0.8103], ["O", 0.7534, 0.9133, 0.8214], ["Si", 0.1368, 0.6406, 0.7434], ["O", 0.3836, 0.7155, 0.7604], ["Si", 0.7788, 0.7808, 0.7882], ["Si", 0.0158, 0.8506, 0.7399], ["O", 0.9695, 0.5594, 0.2011], ["O", 0.0229, 0.9692, 0.8061], ["O", 0.0009, 0.229, 0.072], ["Si", 0.145, 0.3117, 0.3623], ["O", 0.4267, 0.9197, 0.3605], ["Si", 0.7708, 0.3052, 0.0511], ["Si", 0.4047, 0.9901, 0.245], ["O", 0.6528, 0.3318, 0.0964], ["Si", 0.4504, 0.5821, 0.2131], ["O", 0.0454, 0.1527, 0.6642], ["O", 0.4394, 0.7834, 0.9603], ["Si", 0.9178, 0.132, 0.1162], ["Si", 0.1079, 0.4984, 0.9613], ["Si", 0.2361, 0.6245, 0.1506], ["O", 0.0222, 0.8862, 0.6104], ["O", 0.8613, 0.1, 0.7661], ["O", 0.5325, 0.4953, 0.1609], ["O", 0.1607, 0.212, 0.2728], ["Si", 0.8903, 0.8861, 0.0934], ["O", 0.0763, 0.3768, 0.6395], ["O", 0.7837, 0.3146, 0.9171], ["O", 0.3766, 0.4913, 0.7339], ["Si", 0.7461, 0.0189, 0.4724], ["O", 0.5969, 0.225, 0.6117], ["Si", 0.7971, 0.3816, 0.7985], ["O", 0.0318, 0.5926, 0.6852], ["O", 0.8538, 0.3907, 0.1115], ["Si", 0.5194, 0.8962, 0.4512], ["O", 0.2313, 0.629, 0.6535], ["O", 0.9536, 0.1003, 0.241], ["O", 0.7071, 0.6979, 0.7054], ["Si", 0.4807, 0.7492, 0.84], ["Si", 0.0604, 0.5506, 0.2926], ["Si", 0.6059, 0.3944, 0.2038], ["Si", 0.8111, 0.724, 0.0199], ["O", 0.0172, 0.5913, 0.4098], ["O", 0.1542, 0.5593, 0.8499], ["O", 0.4247, 0.6263, 0.5593], ["O", 0.5738, 0.4962, 0.6778], ["Si", 0.3283, 0.2925, 0.5034], ["O", 0.9212, 0.417, 0.7769], ["O", 0.1138, 0.7722, 0.7754], ["Si", 0.1092, 0.252, 0.5923], ["Si", 0.2461, 0.1679, 0.184], ["O", 0.7996, 0.1784, 0.0977], ["O", 0.2854, 0.0404, 0.225], ["O", 0.8039, 0.5726, 0.4061], ["O", 0.8201, 0.9326, 0.5468], ["Si", 0.9317, 0.8697, 0.5189], ["Si", 0.7159, 0.2646, 0.5727], ["O", 0.1974, 0.1718, 0.0585], ["O", 0.9826, 0.5173, 0.9854], ["O", 0.0742, 0.2529, 0.4631], ["O", 0.1346, 0.3631, 0.9581], ["O", 0.6245, 0.9797, 0.4439], ["Si", 0.7402, 0.0411, 0.7672], ["O", 0.4782, 0.0751, 0.728], ["Si", 0.5058, 0.6322, 0.4538], ["O", 0.9016, 0.4957, 0.5692], ["Si", 0.5355, 0.959, 0.6862], ["O", 0.0899, 0.4165, 0.3002], ["O", 0.4434, 0.5904, 0.3456], ["Si", 0.4089, 0.7906, 0.0891], ["O", 0.2851, 0.7494, 0.1099], ["O", 0.7602, 0.7088, 0.9019], ["O", 0.7989, 0.0121, 0.3498], ["O", 0.558, 0.6392, 0.8444], ["O", 0.35, 0.2535, 0.2004], ["Si", 0.6421, 0.5824, 0.7589], ["O", 0.765, 0.1498, 0.5189], ["O", 0.4828, 0.7069, 0.1603], ["Si", 0.9934, 0.101, 0.7795], ["O", 0.9025, 0.7339, 0.5119], ["Si", 0.3562, 0.6153, 0.6736], ["O", 0.766, 0.8356, 0.0853], ["O", 0.1687, 0.5609, 0.0589], ["O", 0.9347, 0.781, 0.0184], ["O", 0.2545, 0.3648, 0.4176], ["O", 0.9195, 0.0133, 0.0451], ["O", 0.5369, 0.8627, 0.7833], ["Si", 0.4391, 0.2213, 0.2926], ["Si", 0.4685, 0.4091, 0.6883], ["Si", 0.9074, 0.6009, 0.4774], ["Si", 0.9064, 0.5166, 0.0949], ["O", 0.9225, 0.8799, 0.2212], ["Si", 0.7046, 0.4827, 0.4099], ["O", 0.4764, 0.913, 0.5773], ["O", 0.3908, 0.2081, 0.4188], ["O", 0.6044, 0.5475, 0.4614], ["O", 0.4857, 0.1001, 0.2538], ["O", 0.6616, 0.9991, 0.6625], ["O", 0.3334, 0.5416, 0.1754], ["Si", 0.9167, 0.9839, 0.3083], ["Si", 0.1007, 0.2314, 0.9883], ["O", 0.1608, 0.6344, 0.2587], ["O", 0.2391, 0.2362, 0.5913], ["Si", 0.5581, 0.1869, 0.7366], ["O", 0.0539, 0.1714, 0.8774], ["O", 0.7689, 0.3086, 0.6879]]}, "notes_on_the_results": {"known_limit": "Against 12 measured cases on GaN and SiC, ten of this method's conduction edges were within about 0.8 eV, as often high as low. MgO's was about 3 eV too low, and that of an oxide of Al and Ti 1.5 eV too high. So a change in the barrier for electrons between insulators was no better than predicting none. "}, "run_times": ["r²SCAN and HSE06 on the channel's crystal in our DFT code (4 atoms): 11 s on 16 vCPUs (Intel Xeon).", "melt, quench and vibrations of the glass with PET-MAD, 6 runs (117 atoms): 2,438 to 2,602 s each on 4 vCPUs (AMD EPYC).", "r²SCAN relaxation of the glass in our DFT code, 6 runs (117 atoms): 114 to 294 s each on 16 vCPUs (AMD EPYC, Intel Xeon).", "levels of the glass in our DFT code, once with HSE06 and twice with dielectric-dependent PBE0, 6 runs (117 atoms): 205 to 374 s each on 16 vCPUs (AMD EPYC, Intel Xeon).", "melt and quench of the insulator on the channel with PET-MAD, 10 runs (297 atoms): 925 to 2,233 s each on 16 vCPUs (AMD EPYC, Intel Xeon).", "r²SCAN relaxation of the stack in our DFT code, 10 runs (387 atoms): 253 to 471 s each on 16 vCPUs (AMD EPYC)."]}